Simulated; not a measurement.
{"formula": "MgZnSnSe4", "space_group": "I-4", "property": "second-order optical susceptibility", "method": {"name": "r²SCAN perturbation theory to third order, for the electrons at low frequency with the ions held, on the structure from r²SCAN+rVV10", "program": "The DFT code, with our own scripts for the figures over directions", "known_error": "In our tests on 17 crystals with gaps over 1.5 eV in r²SCAN, a main entry was typically 15% from the one measured with infrared light and at worst 3 times it, in NaNO₂, and small entries were far rougher."}, "notes": ["The response has local fields but no excitons, and keeps r²SCAN's own gap, which is about 1.7 eV on its k-mesh, though a mesh can miss the band edges.", "d is half of χ⁽²⁾, in Voigt's notation with x, y and z along a, b and c. Symmetry, and Kleinman's at low frequency, gives the entries that aren't listed, and all change sign in the inverted crystal.", "A powder's d is Kurtz and Perry's root mean square over orientations, which ignores phase matching. The largest d is a size, without its sign.", "The values leave out spin–orbit coupling.", "The remaining notes are on the crystal's structure and ground state.", "The gap in r²SCAN+rVV10 is typically 20 to 30% too narrow, by our tests.", "With spin–orbit coupling a gap in r²SCAN+rVV10 is usually too narrow, so it needn't be nearer the real one than the gap without."], "structure": {"cell": {"a": 5.737, "c": 11.21}, "sites": [["Mg", "2a", 0, 0, 0], ["Zn", "2c", 0, 0.5, 0.25], ["Sn", "2b", 0, 0, 0.5], ["Se", "8g", 0.2352, 0.259, 0.6395]], "relaxed_in": "r²SCAN+rVV10", "starting_structure": "a calculated one from the Alexandria database"}, "values": {"powder_d_pm_per_V": 33.9, "largest_d_with_pump_and_harmonic_polarised_alike_pm_per_V": 46.3, "light_polarised_for_that_d": "at θ = 55° from z and φ = −40° from x", "d_pm_per_V": {"d14": 39.5, "d31": -7.0}, "refractive_indices_for_light_polarised": {"across c": 2.464, "along c": 2.56}, "miller_ratio_pm_per_V": 0.236}, "ground_state": {"method": "r²SCAN+rVV10", "program": "dft", "energy_above_hull_meV_per_atom": 43, "magnetic_order": "none"}, "notes_on_the_results": {"notes": ["Miller's ratio is the powder's d over the cube of the mean linear susceptibility. The run bounds its own numerical error at 0.01 pm/V in an entry of d."]}, "run_times": {"this_property": ["r²SCAN DFPT Raman tensors and χ⁽²⁾ with their ground state (7 atoms, 4×4×4 k-mesh, 7×7×7 k-mesh for the density and further k-points of its own for the field's response): 7.6 min on 16 vCPUs (Intel Xeon)."]}}